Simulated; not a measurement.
{"formula": "LiEr3Hg2", "space_group": "Cmmm", "property": "relaxed structure and formation energy", "method": {"name": "r²SCAN", "program": "our DFT code", "known_error": "On compounds of trivalent lanthanides with 4f in the core in our tests, it missed measured volumes by 1.5% and five formation enthalpies by 0.1 eV per atom on average. Its competing phases and elements may have used any of our builds. Put on one zero, their energies agreed within 0.13 meV per atom in nine of ten, but about one magnetic run in fifty ended in another state."}, "notes": ["A learned potential took the relaxation's first steps, and DFT finished it. No distortion of lower symmetry was looked for, except any that an order of spins or orbitals brings, so the crystal may be unstable against one.", "The values with spin–orbit coupling rest on a further run, with no atom moved. All the others leave it out. In our tests on six compounds, our DFT code and VASP differed by 0.01 eV per atom on average in the coupling's effect on the formation energy. The coupling's change in the states at the Fermi level is from a coarse mesh of k-points, which in our tests left it up to 0.06 per eV per atom off.", "The hull is built from a list of measured and predicted phases of these elements, in the same method. Most of those were relaxed by a learned potential and then loosely by DFT, which in a few left the potential's cell as it was.", "The states at the Fermi level are averaged over about 0.1 eV.", "A label such as Er1 counts that element's sites, in the structure's order.", "Our list of phases has no other structure of this formula, so none was compared.", "Er is calculated as trivalent, with its 4f electrons held in the core, so their moment and levels are left out. Its PAW file is pslibrary's, regenerated with an added f projector that was set by agreement with VASP.", "Its values with spin–orbit coupling are our DFT code's without it, plus the changes that VASP finds in r²SCAN, since our DFT code can't add it with our PAW files that hold 4f electrons in the core."], "structure": {"cell": {"a": 5.062, "b": 15.617, "c": 3.688}, "sites": [["Li", "2a", 0, 0, 0], ["Er", "2c", 0.5, 0, 0.5], ["Er", "4j", 0, 0.1707, 0.5], ["Hg", "4i", 0, 0.3464, 0]], "relaxed_in": "r²SCAN", "before_relaxation": {"source": "a calculated one from the Alexandria database", "space_group": "Cmmm", "cell": {"a": 5.087, "b": 15.573, "c": 3.764}, "sites": [["Li", "2a", 0, 0, 0], ["Er", "2c", 0.5, 0, 0.5], ["Er", "4j", 0, 0.1694, 0.5], ["Hg", "4i", 0, 0.3442, 0]]}}, "values": {"formation_energy_eV_per_atom": -0.383, "energy_above_hull_meV_per_atom": 53, "band_gap_eV": 0.0, "states_at_fermi_level_per_eV_per_atom": 0.93, "unenhanced_sommerfeld_coefficient_mJ_per_K2_per_mol_of_atoms": 2.19, "density_g_per_cm3": 10.37, "volume_Å3_per_atom": 24.29, "magnetic_order_without_4f_moments": "none", "formation_energy_with_spin_orbit_eV_per_atom": -0.407, "band_gap_with_spin_orbit_eV": 0.0, "states_at_fermi_level_with_spin_orbit_per_eV_per_atom": 0.88, "dimensions_of_bonding": 3, "is_polar": false, "nearest_neighbours_Å": {"Er–Hg": 3.03, "Li–Er": 3.13}, "neighbours": {"Li": "8 Er (4 at 3.13 and 4 at 3.24 Å) and 4 Hg at 3.49 Å", "Er1": "4 Hg at 3.03 Å, 4 Li at 3.13 Å and 6 Er (4 at 3.68 and 2 at 3.69 Å)", "Er2": "6 Hg (4 at 3.14 and 2 at 3.31 Å), 2 Li at 3.24 Å and 6 Er (2 at 3.54, 2 at 3.68 and 2 at 3.69 Å)", "Hg": "8 Er (2 at 3.03, 4 at 3.14 and 2 at 3.31 Å) and 2 Li at 3.49 Å"}, "shortest_distances_of_other_pairs_Å": {"Li–Li": 3.69, "Hg–Hg": 3.69}, "lowest_mixture_of_other_formulas": [{"formula": "Er2Hg", "space_group": "Pnma", "share_of_atoms": 0.5, "formation_energy_eV_per_atom": -0.463, "structure_is_from": "OQMD"}, {"formula": "LiErHg", "space_group": "P-62m", "share_of_atoms": 0.5, "formation_energy_eV_per_atom": -0.411, "structure_is_from": "Alexandria"}], "energy_above_that_mixture_meV_per_atom": 53}, "notes_on_the_results": {"notes": ["The formation energy is relative to bcc Li, hcp Er (with weak ferromagnetic 5d moments in r²SCAN; another order or stacking of that metal may lie slightly lower) and solid Hg.", "Formation energies here have false steps from one lanthanide to the next. The energy above the hull mostly cancels these steps. These calculations overstate the lanthanides' contraction.", "No lower state came from starting with parallel or opposed spins.", "In r²SCAN the crystal came out without moments, but a metal with much Er can have a lower state with weak 5d moments, as the element has. Its formation energy, and any height above the hull, would then be slightly too high."]}, "run_times": {"relaxation_and_ground_state": ["The learned potential PET-OMat, first guess at the structure, which DFT may not use (6 atoms): 12 s on 4 vCPUs (AMD EPYC).", "Our DFT code, r²SCAN single point, 18 runs: from 11 s (6 atoms, 256 k-points, light settings) to 46 s (6 atoms, 240 k-points, spin-polarised, light settings) on 4 vCPUs (Intel Xeon), summing to 7.5 min.", "Our DFT code, r²SCAN single point, 2 runs (12 atoms, 144 k-points, spin-polarised, light settings): 11 to 15 s each on 16 vCPUs (Intel Xeon).", "Our DFT code, r²SCAN relaxation (6 atoms, 280 k-points, 5 steps): 36 s on 4 vCPUs (Intel Xeon).", "Our DFT code, r²SCAN single point with band energies (6 atoms, 320 k-points, bands at 254 k-points): 9 s on 16 vCPUs (Intel Xeon)."]}}